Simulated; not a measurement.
{"material": "Fm-3m ZrN(100) on I4/mmm WSi₂(001)", "family": "joints between two conductors", "design": {"substrate": "WSi2", "film": "ZrN", "fit": 1}, "method": "One abrupt interface between two stoichiometric slabs in vacuum, at 0 K, with the film strained to the substrate. Indices are on the axes of each space group's standard setting. Each crystal was relaxed beforehand in r²SCAN+rVV10 in VASP. The learned potential PET-MAD ranked its faces and endings, and with D3 chose the arrangement, and but for magnetic metals and some other magnets set the film's thinning and inner displacements and each slab's far face, which DFT holds as they are. r²SCAN+rVV10 in our DFT code (PAW, 480 eV, dipole correction) relaxed up to 6 Å on each side of the interface, and the same atoms of each slab alone, for up to three pairs of endings. The values are those of the pair with the highest work of separation less the cost of its two cuts, which is the potential's less what the bare slabs gain in DFT.", "check_against_measurements": {"summary": "The works were compared with published values for 30 pairs. The 6 pairs of solid elements, whose values rest on estimated surface energies, were 0.27 J/m² off (root mean square), but the 24 of a metal on a carbide, nitride or boride, mostly measured as liquid drops and then raised by 28% (the median by which the solid metals' calculated surface energies exceed their liquids' measured surface tensions), were 1.3 J/m² too high on average, and their differences hardly beat predicting none (1.15 against 1.26 J/m²). The work functions of 41 faces, nearly all of elements, were 0.31 eV off, and 0.11 eV too low on average. Works between other compounds, and the distance, are unchecked. About a fifth of the library was added after this comparison: most of its magnets, ordered alloys and semimetals, every crystal of over 24 atoms, and those with Pr, Nd or a noble gas.", "properties": {"work of separation": {"bar": "missed, with an error in a change of 1.18 J/m², against a bar of 0.45 and 1.44 for predicting no change", "least_change_taken_as_resolved": "1.45 J/m²"}, "contact potential": {"bar": "missed, with an error in a change of 0.41 eV, against a bar of 0.30 and 0.82 for predicting no change", "least_change_taken_as_resolved": "0.45 eV"}}}, "warnings": ["Nothing tests how far the two crystals would react in time, or whether this interface could be grown. Other faces, endings or oxygen contents can give very different values."], "substrate": {"formula": "WSi2", "space_group": "I4/mmm", "lattice_lengths_A": [3.204, 3.204, 7.795], "face": "(001)", "cells_in_the_ending": 1, "outer_planes_before_relaxing": "Si, W at 1.3 Å, Si at 2.6 Å", "on_the_relaxed_bare_face": "each element's outermost atom lies at a depth of 0.0 Å for Si and 1.2 Å for W", "bare_work_function_eV": 4.57}, "film": {"formula": "ZrN", "space_group": "Fm-3m", "lattice_lengths_A": [4.58, 4.58, 4.58], "face": "(100)", "cells_in_the_ending": 1, "outer_planes_before_relaxing": "ZrN, ZrN at 2.3 Å", "on_the_relaxed_bare_face": "each element's outermost atom lies at a depth of 0.0 Å for N and 0.2 Å for Zr", "note": "The lattice lengths are the unstrained crystal's, and the bare levels the strained film's.", "bare_work_function_eV": 2.14}, "fit": "1 cell of ZrN(100) on 1 of WSi₂(001), with [01-1] along [100], in 10.3 Å² and 21 atoms; the film is strained by −1.1% and −1.1% in the plane and +0.6% along its normal", "values": {"work_of_separation_J_per_m2": 3.13, "shortest_distance_across_A": 1.83, "contact_potential_eV": -2.43}, "standard_errors": {}, "definitions": {"work_of_separation_J_per_m2": "The energy to part the interface into two relaxed slabs, with the film still strained.", "shortest_distance_across_A": "The shortest distance between an atom of the substrate and one of the film.", "contact_potential_eV": "The film's work function less the substrate's, on the bare faces that join."}, "search": ["the learned potential PET-MAD, with D3's dispersion, relaxed 32 placings, and has a work of separation of 3.04 J/m² for this one", "WSi₂ ends, before relaxing and in one cell of its face, in Si, W at 1.3 Å, Si at 2.6 Å", "ZrN ends, before relaxing and in one cell of its face, in ZrN, ZrN at 2.3 Å"], "other_endings": [], "bonding": "shortest distance across 1.83 Å (N–Si, the film's atom first); contacts within 1.17 times their covalent radii and 0.7 Å of both atoms' shortest: N–Si 9.7 per nm² at 1.83 Å, Zr–W 9.7 per nm² at 3.17 Å", "structure": {"cell_A": [[3.204, 0.0, 0.0], [0.0, 3.204, 0.0], [0.0, 0.0, 38.4]], "symbols": "Si W Si Si W Si Si W Si Zr N Zr N Zr N Zr N Zr N Zr N", "substrate_atoms": 9, "positions_from_the_learned_potential_A": [[1.61, 1.6, 7.34], [0.0, 3.2, 8.62], [1.61, 1.6, 9.87], [0.0, 3.2, 11.17], [1.6, 1.6, 12.46], [0.0, 3.2, 13.75], [1.6, 1.6, 15.06], [3.2, 0.0, 16.35], [1.6, 1.6, 17.57], [1.6, 1.6, 30.85], [0.0, 3.2, 31.06], [3.2, 3.2, 28.65], [1.6, 1.6, 28.69], [1.6, 1.6, 26.37], [0.0, 3.2, 26.37], [0.0, 3.2, 24.07], [1.6, 1.6, 24.07], [1.6, 1.6, 21.79], [0.0, 3.2, 21.77], [3.2, 0.0, 19.51], [1.6, 1.6, 19.42]], "relaxed_positions_A": [[1.61, 1.6, 7.34], [0.0, 3.2, 8.62], [1.61, 1.6, 9.87], [0.0, 3.2, 11.17], [1.6, 1.6, 12.46], [-0.0, 3.2, 13.76], [1.6, 1.6, 15.07], [3.2, 0.0, 16.38], [1.6, 1.6, 17.59], [1.6, 1.6, 30.87], [0.0, 3.2, 31.08], [3.2, 3.2, 28.67], [1.6, 1.6, 28.71], [1.6, 1.6, 26.39], [-0.0, 3.2, 26.39], [-0.0, 3.2, 24.09], [1.6, 1.6, 24.09], [1.6, 1.6, 21.79], [-0.0, 3.2, 21.84], [3.2, -0.0, 19.56], [1.6, 1.6, 19.43]], "largest_force_eV_per_A": 0.043}, "run_times": ["structure search with the learned potential PET-MAD and D3 (21 atoms): 95 s on 16 vCPUs (AMD EPYC).", "r²SCAN+rVV10 relaxation of a slab in our DFT code, 3 runs (9 to 21 atoms): 25 to 49 s each on 16 vCPUs (Intel Xeon).", "r²SCAN+rVV10 single point of a slab in our DFT code, 3 runs (9 to 21 atoms): 11 to 30 s each on 16 vCPUs (Intel Xeon)."]}